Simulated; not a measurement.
{"formula": "Na2SmTbSe4", "space_group": "P2/m", "property": "effective masses", "method": {"name": "r²SCAN+rVV10 without spin–orbit coupling or phonons, as the bare bands' conductivity masses, averaged over each edge's carriers at 300 K", "program": "Our DFT code and BoltzTraP2 26.3.1", "known_error": "We have no test with 4f electrons in the core, and in our tests against HSE06 with spin–orbit coupling, r²SCAN's mean masses were 8% off for the electrons of 12 semiconductors and 13% off for the holes of nine, which were mostly too light."}, "notes": ["A carrier's mass is the harmonic mean over directions.", "The distance to the next band is the least at one k-point, among the states within 0.1 eV of the edge.", "Real 4f levels, which are left out, can lie within the gap, and then take the place of a band edge.", "Coordinates of k are in the reciprocal axes of the conventional cell.", "The remaining notes are on the crystal's structure and ground state.", "Sm and Tb are calculated as trivalent, with their 4f electrons held in the core, so those moments and levels are left out. Their PAW files are pslibrary's, regenerated with an added f projector that was set by agreement with VASP.", "Sm's empty 4f level may really lie below the conduction band, and narrow the gap.", "The gap in r²SCAN+rVV10 is usually too narrow, unless a real 4f level lies inside it."], "structure": {"cell": {"a": 7.199, "b": 4.156, "c": 7.276, "beta": 109.25}, "sites": [["Na", "1a", 0, 0, 0], ["Na", "1e", 0.5, 0.5, 0], ["Sm", "1f", 0, 0.5, 0.5], ["Tb", "1g", 0.5, 0, 0.5], ["Se", "2m", 0.2491, 0, 0.7366], ["Se", "2n", 0.2587, 0.5, 0.2653]], "relaxed_in": "r²SCAN+rVV10", "starting_structure": "a calculated one from the Alexandria database"}, "values": {"electron_mass_mₑ": 0.52, "electron_masses_by_direction_mₑ": {"at 4° from the normal to the ab plane": 0.67, "across that direction": 0.46}, "electron_density_of_states_mass_mₑ": 1.0, "effective_density_of_conduction_states_at_300_K_per_cm3": 2.5e+19, "conduction_bottom_at": "zone-boundary point k = (0.5, 0.5, −0.5)", "distance_to_the_next_conduction_band_eV": 0.02, "hole_mass_mₑ": 0.86, "hole_masses_by_direction_mₑ": {"along b": 0.69, "along a": 0.69, "normal to the ab plane": 1.7}, "hole_density_of_states_mass_mₑ": 1.6, "effective_density_of_valence_states_at_300_K_per_cm3": 5.3e+19, "valence_top_at": "Γ", "distance_to_the_next_valence_band_eV": 0.0}, "ground_state": {"method": "r²SCAN+rVV10", "program": "our DFT code", "energy_above_hull_meV_per_atom": 1, "magnetic_order_without_4f_moments": "none"}, "notes_on_the_results": {"notes": ["The conduction band comes within 0.02 eV of its bottom at Γ too.", "Two bands meet at the valence top, to within 5 meV."]}, "run_times": {"this_property": ["Our DFT code, r²SCAN+rVV10 single point with band energies (8 atoms, 48 k-points, bands at 78 k-points): 22 s on 4 vCPUs (Intel Xeon).", "Our DFT code, r²SCAN+rVV10 single point with band energies, 4 runs (8 atoms, 48 k-points): from 5 s (bands at 257 k-points) to 32 s (bands at 320 k-points) on 16 vCPUs, summing to 57 s.", "BoltzTraP2, band interpolation and Boltzmann transport (8 atoms, 5 bands, 590 irreducible k-points): 7 s on 4 vCPUs (AMD EPYC).", "Together these used 17 vCPU-minutes."]}}